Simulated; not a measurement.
{"title": "A matched pair for the selective deposition of Ru: Ru(tmm)(CO)₃, with SiMe₃(NMe₂) as the inhibitor, on Ru(0001) and on H-terminated cristobalite", "precursor": "Ru(tmm)(CO)₃ [tricarbonyl(trimethylenemethane)ruthenium]", "inhibitor": "SiMe₃(NMe₂) [(dimethylamino)trimethylsilane]", "co-reactant": "H₂ [hydrogen]", "series": ["Selective deposition: Ru(tmm)(CO)₃ [tricarbonyl(trimethylenemethane)ruthenium], after SiMe₃(NMe₂) [(dimethylamino)trimethylsilane], on two surfaces. The first is bare Ru(0001), and the second is each member in turn"], "method": "Plane-wave PAW DFT, on periodic slabs. Learned potentials quenched any glass and proposed the poses and paths, and r²SCAN+rVV10 refined the lowest, so it gives the structures, bond lengths and charges. The other functionals' energies are single points on those structures, with hybrids only where the slab has a gap. A lower pose or path may exist, and only a few sorts of first reaction were searched. On a layer those were up to three sorts at what is left of the surface, and one attack on the inhibitor.", "known_errors": "Such calculations failed our test of whether they predict a measured selectivity. A kinetic rule, which we fixed beforehand, turned their energies into a call of growth on one surface, on the other, or with no selectivity. It was right for 22 of 50 published cases (44%), where always saying “no selectivity” is right for 25. Of the 25 selective cases it got 6 and had 3 backwards, and it called 9 of the other 25 selective. Where all the functionals agreed it was right for 19 of 38. On 24 further cases it got 11, as does that same guess. This tests the slabs, the energies and that rule together, and says nothing of any one energy's accuracy. The simpler comparisons of rates that are given here weren't tested themselves, and neither they nor the methods' agreement should be read as a forecast of whether or where a film grows. Each surface is one small, ideal patch, which is taken to stay as it is. A rate is that of the most reactive site that was found, however scarce, so a face with few such sites can seem as reactive as one with many. Steps, grain boundaries, dirt, later reactions, the precursor's decomposition in the gas and the growth of nuclei are left out, so a ratio of first steps' rates isn't a film's selectivity. This method's transition states missed our check against measurements: r²SCAN+rVV10 put 18 of 19, mostly of small molecules on silicon and metals, lower against the gas than experiments do, and was off by 0.38 eV on average (76% of their mean size, or 3.7 decades in a rate at 250 °C), and rev-vdW-DF2 by 0.30 eV (59%). A second check judged r²SCAN+rVV10's mean errors by pass marks that we fixed beforehand. Its measurements are mostly of small molecules, and its desorptions mostly of weakly bound ones, near 200 K. The 55 free-energy barriers to desorption from metals were 22% off, mostly too high, which passes, but is no better than guessing one value for all (rev-vdW-DF2 was 30% off, mostly too low, and misses). Without Au and Ag r²SCAN+rVV10's error is 32%, which would miss. The 31 on bare oxides and graphite were 18% off, which passes (rev-vdW-DF2 was 29% off, and misses). The 20 prefactors of desorption were 1.5 decades off, mostly too high, which only just passes, but is no better than guessing one value for all. The 16 free-energy barriers to a first reaction on metals were 26% off, mostly too low, which misses (rev-vdW-DF2 was 26% off, mostly too low, and misses). The 14 free-energy barriers to a layer's decomposition on metals were 51% off, mostly too high, which misses, and is no better than guessing one value for all (rev-vdW-DF2 was 50% off, and misses). The worst was four times too high, in a perfect layer that left its fragments no free site, and 3 more layers gave no value. The 10 chances that a precursor reacts at a collision were 4.2 decades off, too high in 8, which misses, and is no better than guessing one value for all (rev-vdW-DF2 was 4.0 decades off, too high in 8, and misses). About half of those references are our estimates from the dose that saturates a face, whereas the calculation is for its best site. The 12 chances that H₂ or CH₄ reacts at a collision with a metal were 1.6 decades off, too high in 12, which passes (rev-vdW-DF2 was 1.0 decades off, too high in 10, and passes). The 43 full layers' densities were 27% off, which misses. On metals the outcome was right for 42 of 43 molecules that react on heating, and 18 of 27 that leave whole, which misses. Another 5 of its slowest cases hadn't ended. No rate was checked for a precursor of Mo, Ru or Hf, on a native oxide, or for any precursor on a layer.", "definitions": "Energies are electronic ones, in eV, with no zero-point term. A binding energy, a top and a reaction energy count from the surface and the molecule apart, and are negative where they lie lower. A reaction's top is its highest saddle, or what stands in for one, and its products may lie higher still. Its barrier is that top above the whole molecule's bound state, as it's given. No barrier was searched between that state and the gas or a path's start, so the desorption barrier is taken as the binding's size. A reaction's values are those of the site where its path was followed, and its product may lie lower at another. A table of the fastest reaction's rates takes each method's own fastest at each temperature. But on a layer each reaction's way in from the gas was followed too, and gives the top where it's the harder step. A layer's loss counts from the intact layer, with any co-reactant apart. It's that of one of the better-held molecules, so a weaker one may go sooner, and the last ones later. A method that has no value for it is given r²SCAN+rVV10's in the fates. Those and the uptakes are a freshly dosed layer's, before any co-reactant. A star marks what is bound to the surface, and ·H a molecule or ligand that has taken up a hydrogen.", "rates": {"about": "Rates are by transition-state theory, from each named method's energies on r²SCAN+rVV10's structures, with a value for each temperature. The spread is the range of the methods' logarithms. rev-vdW-DF2 and optB88-vdW are close kin, so their agreement shows little. Gases are ideal, with their translation, rigid rotation, symmetry number and spin. Calculated vibrations are r²SCAN+rVV10's harmonic ones, of the whole molecule and of the surface's light atoms that it engages. A small imaginary one counts as real, and any under 50 cm⁻¹ is raised to that. Estimated vibrations come from a rule of ours, which turns a gas's rigid motions into soft vibrations and is fitted to calculated ones, so their prefactors are only typical ones. On 919 calculated states, most of them outside that fit, it misses the free energy's thermal part by 12% on average (about 13-fold in a rate at 280 °C), and by far more with bulky ligands, so it's shifted to match a like calculated state where there is one. For a bulky precursor that is bonded or reacting on an insulator's layer, that shift instead comes from fits of ours to how tightly its structure is held, made on about 4,000 calculated states. With each face left out in turn, they miss those states' thermal part by 5% on average (about threefold in a rate at 250 °C). They're less sure in the most crowded states, and at a top that is no saddle. On a conductor's layer the same fits are used, and are less sure, since they were made on insulators. They're corrected there by half of their mean miss on the clean face, for that precursor or else for others. Every site is taken to cover 0.2 nm², to match the calculated one, to ignore its neighbours and to trap each molecule that strikes it while it's empty. Desorption follows from that by detailed balance. “At once” marks a constant over kT/h, about 10¹³ s⁻¹, where this theory fails and no spread is given. A reaction's rate is how fast an unreacted site is converted for good, if that were its only reaction. A product can fall back until its by-product leaves, or until a further step uses it up, which is assumed to take a second. Only the time that a site spends unreacted is counted, unless a reaction's note says otherwise, so a rate can exceed that step's. A layer's group that leaves as a molecule counts as lost only once it's in the gas. An H atom that splits off an arriving molecule on a metal is assumed not to return. The rate includes the wait for a molecule, so it can't exceed the collisions, and methods that all reach that limit may still differ on the barrier. Tunnelling, other conformers and a weakly bound molecule's free gliding are left out, so the spread isn't the whole error. These are single steps on an ideal face, and not rates of growth.", "celsius": [150, 250, 350], "pressures_Pa": {"precursor": 10, "inhibitor": 100, "co-reactant": 100}}, "surfaces": {"Ru(0001)": {"is": "bare Ru(0001)", "work_function_eV": {"r²SCAN+rVV10": 5.15}}, "H-terminated cristobalite": {"is": "α-cristobalite SiO₂(101) with 4.9 Si–H per nm²", "slab's_band_edges_from_the_vacuum_eV": {"r²SCAN+rVV10": {"highest_filled": -8.14, "lowest_empty": -0.74}, "HSE06-D3(BJ)": {"highest_filled": -8.93, "lowest_empty": -0.38}}}}, "precursor_on_the_clean_surfaces": {"Ru(0001)": {"cell": "1.01 nm², 64 atoms before the gas, 3×3 k-points and 540 eV", "doubts": ["Some of these results are doubtful; see the notes after them."], "whole_molecule": {"held_by": "10 bonds between its C and the face's Ru, 3 bonds between its Ru and the face's Ru and 1 bond between its O and the face's Ru", "shortest_distances_Å": {"its C to the face's Ru": 2.0, "its Ru to the face's Ru": 2.66, "its O to the face's Ru": 2.19}, "its_most_stretched_bond": "Ru–C, by 61%", "bader_charge_of_the_bound_molecule_e": -1.39, "binding_energy_eV": {"r²SCAN+rVV10": -4.17, "rev-vdW-DF2": -3.54, "optB88-vdW": -3.2, "spread": "0.97 eV (23%)"}, "vibrations": "calculated", "desorption": {"log10_prefactor_per_second_at_250_C": 18.9, "log10_rate_constant_per_second": {"r²SCAN+rVV10": [-32.3, -22.5, -15.8], "rev-vdW-DF2": [-24.7, -16.3, -10.7], "optB88-vdW": [-20.7, -13.1, -8.0], "spread": [11.6, 9.4, 7.8]}}}, "fastest_reaction_by_r²SCAN+rVV10_at_250_C": {"equation": "Ru(tmm)(CO)₃ → C₇H₅O₃Ru* + H*, by C–H scission", "doubts": ["Its top is the highest structure on the lowest way through all that DFT's search calculated, and may be no true saddle.", "Some of these results are doubtful; see the notes after them."], "sort": "scission of one of its C–H bonds", "lengths_at_its_top_Å": {"C–H, parting": 1.57}, "bader_charge_of_the_gas's_atoms_at_its_end_e": -1.74, "reaction_energy_eV": {"r²SCAN+rVV10": -4.55, "rev-vdW-DF2": -3.88, "optB88-vdW": -3.49, "spread": "1.06 eV (23%)"}, "vibrations": "calculated", "log10_prefactor_per_second_at_250_C": 13.1, "notes_on_the_results": {"doubts": ["An approximate top stands in for its transition state, so its rate is rough."]}}, "other_reactions": [{"equation": "Ru(tmm)(CO)₃ → Ru(tmm)(CO)₂* + CO*", "doubts": ["Some of these results are doubtful; see the notes after them."], "r²SCAN+rVV10": {"reaction_energy_eV": -4.26}, "notes_on_the_results": {"doubts": ["At 250 °C its product mostly falls back.", "Its top has no imaginary vibration among the atoms that were moved, so it's very flat, or needs more of the face to move.", "Its reaction energy is that of a lower form of the product, to which no way was calculated."]}}], "notes_on_the_results": {"doubts": ["The bound molecule has a bond far longer than in the gas (Ru–C, by 61%), so it's only loosely called whole. Its binding, and the barriers that count from it, are those of a molecule that has already opened or partly come apart."]}}, "H-terminated cristobalite": {"cell": "1.63 nm², 104 atoms before the gas, 1×1 k-points and 540 eV", "whole_molecule": {"held_by": "no bond or hydrogen bond, going by distances", "shortest_distances_Å": {"its H to the face's H": 2.33}, "bader_charge_of_the_bound_molecule_e": -0.01, "binding_energy_eV": {"r²SCAN+rVV10": -0.43, "rev-vdW-DF2": -0.35, "optB88-vdW": -0.55, "HSE06-D3(BJ)": -0.5, "ωB97M-V": -0.47, "spread": "0.20 eV (47%)"}, "vibrations": "calculated", "desorption": {"log10_rate_constant_per_second": {"r²SCAN+rVV10": ["at once", "at once", "at once"], "rev-vdW-DF2": ["at once", "at once", "at once"], "optB88-vdW": [11.6, 12.6, "at once"], "HSE06-D3(BJ)": [12.3, "at once", "at once"], "ωB97M-V": [12.6, "at once", "at once"]}}}, "fastest_reaction_by_r²SCAN+rVV10_at_250_C": {"equation": "Ru(tmm)(CO)₃ → Ru(tmm)(CO)₂* + CO", "doubts": ["Some of these results are doubtful; see the notes after them."], "sort": "loss of its CO to the gas", "lengths_at_its_top_Å": {"Ru–C, parting": 3.09, "Ru–O, forming": 3.0}, "reaction_energy_with_the_by_product_in_the_gas_eV": {"r²SCAN+rVV10": 1.31, "rev-vdW-DF2": 1.35, "optB88-vdW": 1.11, "HSE06-D3(BJ)": 1.18, "ωB97M-V": 0.94, "spread": "0.41 eV (31%)"}, "vibrations": "calculated", "log10_prefactor_per_second_at_250_C": 13.8, "notes_on_the_results": {"doubts": ["Its saddle is that of one stage of the reaction, and wasn't joined to the reactants and the product, so a higher one may lie on the way."]}}, "other_reactions": [{"equation": "Si–H* + Ru(tmm)(CO)₃ → Si–Ru(CO)₃(tmm·H)*", "doubts": ["Some of these results are doubtful; see the notes after them."], "r²SCAN+rVV10": {"reaction_energy_eV": -0.91}, "notes_on_the_results": {"doubts": ["Its reaction energy is that of a lower form of the product, to which no way was calculated."]}}]}}, "inhibitor_on_the_clean_surfaces": {"Ru(0001)": {"cell": "1.01 nm², 64 atoms before the gas, 3×3 k-points and 510 eV", "whole_molecule": {"held_by": "1 bond between its N and the face's Ru", "shortest_distances_Å": {"its N to the face's Ru": 2.35}, "its_most_stretched_bond": "Si–N, by 5%", "bader_charge_of_the_bound_molecule_e": 0.03, "binding_energy_eV": {"r²SCAN+rVV10": -1.45, "rev-vdW-DF2": -1.1, "optB88-vdW": -1.15, "spread": "0.35 eV (24%)"}, "vibrations": "calculated", "desorption": {"log10_prefactor_per_second_at_250_C": 18.7, "log10_rate_constant_per_second": {"r²SCAN+rVV10": [1.7, 5.0, 7.2], "rev-vdW-DF2": [5.9, 8.4, 10.0], "optB88-vdW": [5.3, 7.9, 9.6], "spread": [4.2, 3.4, 2.8]}}}, "fastest_reaction_by_r²SCAN+rVV10_at_250_C": {"equation": "SiMe₃(NMe₂) → C₅H₁₄NSi* + H*, by C–H scission", "doubts": ["Some of these results are doubtful; see the notes after them."], "sort": "scission of one of its C–H bonds", "lengths_at_its_top_Å": {"C–H, parting": 1.45}, "bader_charge_of_the_gas's_atoms_at_its_end_e": -0.6, "reaction_energy_eV": {"r²SCAN+rVV10": -2.25, "rev-vdW-DF2": -1.81, "optB88-vdW": -1.68, "spread": "0.57 eV (25%)"}, "vibrations": "calculated", "log10_prefactor_per_second_at_250_C": 12.0, "notes_on_the_results": {"doubts": ["Its reaction energy is that of a lower form of the product, to which no way was calculated."]}}, "other_reactions": [{"equation": "SiMe₃(NMe₂) → SiMe₃* + NMe₂*", "doubts": ["Some of these results are doubtful; see the notes after them."], "r²SCAN+rVV10": {"reaction_energy_eV": -2.14}, "notes_on_the_results": {"doubts": ["No path was found.", "On its path the molecule comes near its periodic image, so the values include that contact.", "Its reaction energy is that of a lower form of the product, to which no way was calculated."]}}]}, "H-terminated cristobalite": {"cell": "1.63 nm², 104 atoms before the gas, 1×1 k-points and 540 eV", "whole_molecule": {"held_by": "no bond or hydrogen bond, going by distances", "shortest_distances_Å": {"its H to the face's Si": 3.12}, "bader_charge_of_the_bound_molecule_e": 0.0, "binding_energy_eV": {"r²SCAN+rVV10": -0.43, "rev-vdW-DF2": -0.38, "optB88-vdW": -0.58, "HSE06-D3(BJ)": -0.52, "ωB97M-V": -0.49, "spread": "0.20 eV (47%)"}, "vibrations": "calculated", "desorption": {"log10_rate_constant_per_second": {"r²SCAN+rVV10": ["at once", "at once", "at once"], "rev-vdW-DF2": ["at once", "at once", "at once"], "optB88-vdW": [11.3, 12.4, "at once"], "HSE06-D3(BJ)": [12.0, 13.0, "at once"], "ωB97M-V": [12.4, "at once", "at once"]}}}, "fastest_reaction_by_r²SCAN+rVV10_at_250_C": {"equation": "Si–H* + SiMe₃(NMe₂) → Si–NMe₂* + SiHMe₃", "sort": "a swap of its NMe₂ for the hydrogen of the face's Si–H", "lengths_at_its_top_Å": {"Si–H, parting": 1.79, "Si–N, forming": 1.82, "Si–H, forming": 1.63}, "reaction_energy_with_the_by_product_in_the_gas_eV": {"r²SCAN+rVV10": -0.3, "rev-vdW-DF2": -0.26, "optB88-vdW": -0.31, "HSE06-D3(BJ)": -0.35, "ωB97M-V": -0.32, "spread": "0.09 eV (30%)"}, "desorption_barrier_of_the_by_product_eV": {"r²SCAN+rVV10": 0.32, "rev-vdW-DF2": 0.3, "optB88-vdW": 0.45, "HSE06-D3(BJ)": 0.42, "ωB97M-V": 0.37, "spread": "0.15 eV (47%)"}, "vibrations": "calculated", "log10_prefactor_per_second_at_250_C": 10.1}, "other_reactions": [{"equation": "SiMe₃(NMe₂) → SiMe₃* + NMe₂*, opening one of the face's Si–O bonds", "r²SCAN+rVV10": {"reaction_energy_eV": 0.8}, "notes_on_the_results": {"doubts": ["At 250 °C its product mostly falls back."]}}, {"equation": "Si–H* + SiMe₃(NMe₂) → Si–SiMe₃* + HNMe₂", "r²SCAN+rVV10": {"reaction_energy_with_the_by_product_in_the_gas_eV": 0.52}}]}}, "inhibitor_layers": {"Ru(0001)": {"form": "a layer of SiC₅H₁₄N from SiMe₃(NMe₂), held by C–Ru and N–Ru bonds (SiMe₃(NMe₂) → SiC₅H₁₄N* + ½ H₂)", "molecules_in_the_cell": 3, "molecules_per_nm2": 1.9, "height_Å": 5.4, "bonds_to_the_face": {"C–Ru": {"for_each_molecule": 3.0, "mean_Å": 2.33}, "N–Ru": {"for_each_molecule": 1.0, "mean_Å": 2.34}}, "share_of_the_face_hidden_from_above": 0.8, "widest_opening_from_above_Å": 1.8, "widest_opening_with_one_missing_Å": 7.6, "energy_of_adding_the_first_eV": {"r²SCAN+rVV10": -1.65, "rev-vdW-DF2": -1.35, "optB88-vdW": -1.29, "spread": "0.36 eV (22%)"}, "loss_by_heat": {"equation": "C₅H₁₄NSi* → CH₂* + C₄H₁₂NSi*", "doubts": ["Only the scission of one of each molecule's Si–C bonds was searched. Its other bonds may part far sooner.", "Some of these results are doubtful; see the notes after them."], "reaction_energy_eV": {"r²SCAN+rVV10": -0.73, "rev-vdW-DF2": -0.68, "optB88-vdW": -0.59, "spread": "0.14 eV (19%)"}, "vibrations": "calculated and estimated", "log10_rate_of_crossing_its_top_per_molecule_per_second": {"r²SCAN+rVV10": [10.1, 10.6, 11.0], "rev-vdW-DF2": [10.3, 10.8, 11.1], "optB88-vdW": [9.4, 10.1, 10.5], "spread": [0.9, 0.7, 0.6]}, "notes_on_the_results": {"doubts": ["By r²SCAN+rVV10 at 250 °C its product mostly falls back, so its rate of crossing is an upper limit on its decomposing by this path.", "Another proposed path, which might be lower, came to nothing in DFT.", "In C₅H₁₄NSi* → CH₂* + C₄H₁₂NSi* nothing was followed to the gas. Its products were reached by no joined path, and may still lie far above their lowest places. So the molecule may decompose nearly as fast as it crosses that top.", "Its reaction energy is that of a lower form of the product, to which no way was calculated."]}}, "loss_by_H₂": {"equation": "C₅H₁₄NSi* + H₂ → SiMe₃(NMe₂) + H*", "doubts": ["Some of these results are doubtful; see the notes after them."], "reaction_energy_with_the_by_product_in_the_gas_eV": {"r²SCAN+rVV10": 0.61, "rev-vdW-DF2": 0.45, "optB88-vdW": 0.54, "spread": "0.16 eV (26%)"}, "vibrations": "calculated", "log10_rate_per_molecule_per_second": {"r²SCAN+rVV10": [-1.6, 2.5, 4.5], "rev-vdW-DF2": [1.6, 3.6, 3.9], "optB88-vdW": [2.0, 3.4, 3.5], "spread": [3.6, 1.1, 1.0]}, "notes_on_the_results": {"doubts": ["Its path passes through a minimum at -1.14 eV in r²SCAN+rVV10, and its rate includes the wait there, with another state's vibrations standing in for that minimum's.", "This is of H₂'s binding. The face has rearranged under the bound molecule, in that 2 of its Ru–C and 1 of its Ru–H bonds parted. The binding includes that, and no barrier to it was searched for.", "This is of H₂'s binding. The bound molecule has a bond far longer than in the gas (H–H, by 31%), so it's only loosely called whole.", "The layer is crowded, in that its weakest molecule gains 0.4 eV less than a lone one in r²SCAN+rVV10. Any one molecule's loss can relieve that, so a fast loss may only thin the layer."]}}}, "H-terminated cristobalite": {"no_layer": "No layer was built, since by r²SCAN+rVV10 the whole molecule leaves within a second even at 100 °C, and no reaction that was found would leave a lasting product within an hour at 1 kPa and up to 400 °C."}}, "precursor_on_a_full_layer": {"Ru(0001)": {"note": "These take the layer as given, though r²SCAN+rVV10 doesn't show it to stay at 150 or 250 or 350 °C.", "cell": "1.57 nm², with 163 atoms in the slab and its layer, 2×2 k-points and a cutoff of 540 eV", "not_searched": ["No attack on the inhibitor was searched, since none of the usual sorts suits it and this precursor."], "whole_molecule": {"held_by": "no bond or hydrogen bond, going by distances", "shortest_distances_Å": {"its O to an inhibitor's H": 2.4}, "height_of_its_Ru_above_the_undisturbed_layer's_highest_heavy_atom_Å": 2.3, "bader_charge_of_the_bound_molecule_e": -0.02, "binding_energy_eV": {"r²SCAN+rVV10": -0.45, "rev-vdW-DF2": -0.33, "optB88-vdW": -0.55, "spread": "0.22 eV (49%)"}, "vibrations": "estimated", "desorption": {"log10_rate_constant_per_second": {"r²SCAN+rVV10": ["at once", "at once", "at once"], "rev-vdW-DF2": ["at once", "at once", "at once"], "optB88-vdW": [12.3, "at once", "at once"]}}}, "notes_on_the_results": {"doubts": ["The whole precursor binds more strongly once it has entered between the inhibitors, which is listed as a reaction."]}}}, "precursor_on_a_layer_with_one_molecule_missing": {"Ru(0001)": {"note": "These take the layer as given, though r²SCAN+rVV10 doesn't show it to stay at 150 or 250 or 350 °C.", "cell": "1.57 nm², with 142 atoms in the slab and its layer, 2×2 k-points and a cutoff of 540 eV", "not_searched": ["No further reaction was searched, since in the learned potential the precursor reacts freely with the face itself."], "whole_molecule": {"held_by": "bonding of its C to the face's Ru, bonding of its Ru to the face's Ru and bonding of its O to the face's Ru", "shortest_distances_Å": {"its Ru to the face's Ru": 2.62, "its C to the face's Ru": 1.95}, "height_of_its_Ru_above_the_undisturbed_layer's_highest_heavy_atom_Å": -2.3, "bader_charge_of_the_bound_molecule_e": -1.38, "binding_energy_eV": {"r²SCAN+rVV10": -3.9, "rev-vdW-DF2": -3.33, "optB88-vdW": -3.19, "spread": "0.71 eV (18%)"}, "vibrations": "estimated", "desorption": {"log10_prefactor_per_second_at_250_C": 19.0, "log10_rate_constant_per_second": {"r²SCAN+rVV10": [-27.3, -18.4, -12.4], "rev-vdW-DF2": [-20.4, -12.9, -7.8], "optB88-vdW": [-18.8, -11.6, -6.7], "spread": [8.5, 6.8, 5.7]}}}, "fastest_reaction_by_r²SCAN+rVV10_at_250_C": {"equation": "Ru(tmm)(CO)₃ → Ru(tmm)(CO)₂* + CO*", "doubts": ["Some of these results are doubtful; see the notes after them."], "sort": "scission of its Ru–CO bond", "reaction_energy_eV": {"r²SCAN+rVV10": -3.65, "rev-vdW-DF2": -2.98, "optB88-vdW": -2.99, "spread": "0.67 eV (18%)"}, "vibrations": "estimated", "notes_on_the_results": {"doubts": ["Its energy rises all the way to its products, with no transition state. By r²SCAN+rVV10 at 250 °C its product mostly falls back, so its rate rests on the assumed further step, and would be higher if that is quicker, as when its parts move apart on the metal or one of them desorbs."]}}}}, "comparison": {"about": "These are calculated steps on ideal slabs, and no forecast of whether or where a film grows, even where the methods agree. A rule that we built on such steps called 22 of 50 published cases of selective deposition rightly (44%), where always saying “no selectivity” gets 25. What follows comes from the same states as the rates above. The precursor's uptake is how often an empty site gains it for at least a second. Where the bound molecule stays that long, every collision is assumed to count, less any that a calculated saddle before that state turns back. Otherwise it's the collisions times the chance of its likeliest reaction that leaves its central atom there. It has a range where a product can fall back or carry that atom off, or where the whole molecule, if it ignored its neighbours, would fill most sites but leaves within a second, as the further step that uses that state up takes a second or no time. Where r²SCAN+rVV10 has a by-product leave within that second, its calculated exit is the further step, and gives no range. By our own criterion the inhibitor stays where a lone molecule takes the layer's form within 100 s at 100 Pa, and then can't return to the gas within a second. A form that loses an H to a metal, or an acidic one to a bare metallic nitride's N or a metal's adsorbed O (whose hop to the metal is assumed), stays instead unless it's over 0.2 eV uphill in free energy, with that H adsorbed or gone as H₂ at 0.1 Pa, and always where we lack the H's energy. The layer is then taken to be complete, unless heat removes one of its molecules, or takes one over the top of a scission on a metal (other than a β hydrogen's), within a second, which may only thin it, and the precursor then has no rate. Nor has it where a form that wouldn't last crosses such a top, or loses one of two fragments other than H, sooner than it returns to the gas. Otherwise, where no form stays the surface is taken to be clean, though a few molecules may still break there, and where only another form does, whose layer wasn't calculated, the precursor has no rate. A layer is full by our own cut-off on what a further molecule gains, and a missing molecule's site is as it was before the inhibitor came. Further bonds, cross-links and reactions of a molecule's leftover ligands are left out, and only a few sorts of loss were searched. A form that has given off a by-product is assumed not to return, though on a hydroxylated oxide it might, by taking a neighbouring OH's proton.", "the_inhibitor's_fate": {"Ru(0001)": {"note": "These leave out a possible way of decomposing, which wasn't searched.", "r²SCAN+rVV10": ["thins or decomposes", "thins or decomposes", "thins or decomposes"], "rev-vdW-DF2": ["thins or decomposes", "thins or decomposes", "thins or decomposes"], "optB88-vdW": ["thins or decomposes", "thins or decomposes", "thins or decomposes"]}, "H-terminated cristobalite": {"r²SCAN+rVV10": ["reacts too slowly to stay", "reacts too slowly to stay", "reacts too slowly to stay"], "rev-vdW-DF2": ["reacts too slowly to stay", "reacts too slowly to stay", "reacts too slowly to stay"], "optB88-vdW": ["reacts too slowly to stay", "reacts too slowly to stay", "reacts too slowly to stay"], "HSE06-D3(BJ)": ["reacts too slowly to stay", "reacts too slowly to stay", "reacts too slowly to stay"], "ωB97M-V": ["reacts too slowly to stay", "reacts too slowly to stay", "reacts too slowly to stay"]}}, "log10_of_the_precursor's_uptake_on_Ru(0001)_over_that_on_H-terminated cristobalite": {"without the inhibitor": {"r²SCAN+rVV10": [21.7, 18.1, 15.7], "rev-vdW-DF2": [22.6, 18.9, 16.3], "optB88-vdW": [18.9, 15.9, 13.8], "spread": [3.7, 3.0, 2.5]}}, "at_250_C": {"the inhibitor": "By r²SCAN+rVV10, on Ru(0001) the inhibitor thins or decomposes, and on H-terminated cristobalite it reacts too slowly to stay. On Ru(0001) heat breaks up a better-held molecule of the layer in very roughly 10^-11 s (C₅H₁₄NSi* → CH₂* + C₄H₁₂NSi*, -0.7 eV), though its fragments may rejoin. What that leaves can differ from the calculated gap. On Ru(0001) H₂ removes a better-held molecule of the layer in about 10^-3 s (C₅H₁₄NSi* + H₂ → SiMe₃(NMe₂) + H*, +0.6 eV), which may only thin it, as it's crowded. What that leaves can differ from the calculated gap.", "without the inhibitor": "By r²SCAN+rVV10, on Ru(0001) the precursor binds by 4.2 eV and stays, and is assumed to be taken up at every collision, which is an upper limit, as any barrier on its way in is left out. On Ru(0001) its bound state already has a bond far longer than in the gas, and so is partly reacted. On H-terminated cristobalite the precursor is taken up by reacting (Ru(tmm)(CO)₃ → Ru(tmm)(CO)₂* + CO), at under 10^-10 s⁻¹. On H-terminated cristobalite part of that reaction's way has no calculated top, so the rate may be too high. Its calculated uptake is at least tenfold faster on Ru(0001) by all 3 methods."}}, "run_times": {"about": "Measured hours of all the calculations that this pair draws on, most of which other records share. A card is a GPU.", "programs": ["dft", "dft", "PET-MAD-S 1.6.0", "simple-dftd3 1.7"], "r²SCAN+rVV10": {"core_hours": 1648.24}, "rev-vdW-DF2": {"core_hours": 159.51}, "optB88-vdW": {"core_hours": 171.95}, "HSE06-D3(BJ)": {"core_hours": 28.37, "card_hours": 0.01}, "ωB97M-V": {"core_hours": 78.24, "card_hours": 0.01}, "searches, and other runs": {"core_hours": 509.06, "card_hours": 0.2}}}